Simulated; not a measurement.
{"formula": "BN", "crystal": "cubic BN", "space_group": "F-43m", "property": "how much a point defect lowers the lattice thermal conductivity", "of": {"defect": "C on B's site", "site": "4a (0, 0, 0)", "charge": 1, "unpaired_electrons": 0, "guest's_distance_from_that_site_in_r²SCAN_Å": 0.0, "masses_amu": {"C": 12.0, "B": 10.8}, "1e20_per_cm3_as_percent_of_the_atoms": 0.059}, "series": ["Defects on B's site in cubic BN, at a charge of +1, as scatterers of heat", "C on B's site in cubic BN, at each charge, as a scatterer of heat", "C on B's site in different crystals, at a charge of +1, as a scatterer of heat"], "method": {"programs": "VASP 6.6.1 for the forces, phono3py 4.13 for three-phonon scattering and the Boltzmann equation, FourPhonon 1.3 for four-phonon scattering, and our own scripts for the sum over the three lowest branches, isotope scattering (by Tamura's formula), relaxations, force constants and T-matrix", "steps": ["The defect's spin and starting structure were taken from a separate search of ours in VASP, among several structures. By that search's energies in r²SCAN, set against HSE06's band edges, this is its stable charge for Fermi levels from 0 to 5.22 eV above the valence-band top, in a gap of 5.79 eV.", "It was relaxed in r²SCAN in supercells of 64 and 216 sites, and from r²SCAN's structure in HSE06 and in PBEsol in 64, each at that method's own lattice constants, in a uniform background charge. Since one k-point can distort a defect in the small supercell, r²SCAN relaxed it there with 4 symmetric ones, and the force that one alone then leaves was taken out of the other two methods' relaxations. Its distances and stretching constants are given for the large supercell in r²SCAN, and for the small one in the other two.", "In each of those, force constants were calculated for the guest and its first neighbours, and for any far-moved or spin-bearing atoms and their neighbours, by moves of ±0.02 Å, with symmetry used for equivalent atoms. In r²SCAN's small supercell that was done for the nearest 17 atoms, out to about the second neighbours, and every method takes the outer ones' part from there. HSE06 and PBEsol take the change from the small supercell to the large one from r²SCAN. Further out, to about 7 Å, the change in the force constants comes from the defect's strain and the pure crystal's third-order constants.", "Each phonon's rate of scattering is the T-matrix's, which holds to all orders for one defect in an endless crystal (after Mingo and others, 2010). It's averaged over the defect's orientations, multiplied by the concentration, and added to the phonon's other rates. A rate that is given for a frequency is a weighted mean over the phonons within about 12% of it, each scaled to it as the fourth power (or within about 20% and as the square, for the pure crystal's). So near a sharp resonance it can be far from the rate at that very frequency. Mass and bonds interfere, so their separate parts don't add up to the whole. A resonance here is a frequency at which one scattering channel's phase shift rises through an odd multiple of π/2, where that channel scatters as strongly as it can. It may be sharp or very broad, and is counted only if the shift goes on by at least 0.1π before it falls back. The shifts are found with the crystal's spectrum smoothed over about 0.2% of its highest frequency, so a resonance that needs a sharper feature of that spectrum, such as a flat band's edge, isn't counted. In 200 tests on coarser grids of frequencies and wavevectors, 96% gave the same result within 3%. In the others the lowest resonance moved by up to 60%, or was found on only one grid.", "The pure crystal was relaxed in each method, at 0 K and with no thermal expansion. HSE06's was relaxed in r²SCAN with the hybrid's change in the forces and stress added, as found in a supercell of 64 atoms.", "Its harmonic force constants come from moving each atom by ±0.02 Å, in r²SCAN in a supercell of 216 atoms. HSE06's and PBEsol's are those, plus the method's own difference from r²SCAN in 64 atoms. Each supercell has one k-point, away from Γ, and a cutoff of 420 eV. The dipoles' long-range part has VASP's Born charges in PBEsol, and the electronic permittivity in r²SCAN from our DFT code. It's multiplied by 0.97 in HSE06 and 0.83 in PBEsol, as fitted to their distant force constants.", "Its third- and fourth-order constants were fitted to the forces in small, randomly shaken supercells, in r²SCAN and in PBEsol. HSE06 has no fit of its own. It takes r²SCAN's, with the third order multiplied by 1.06, the ratio of the two methods' cubic forces in one shaken supercell.", "The conductivity is the lattice's alone, with three-phonon, four-phonon and natural isotope scattering, and is a mean over directions unless one is named. Relaxation times were summed over a mesh of 29,791 wavevectors, except in the three lowest branches, which our own script summed over 6,000 distinct ones that crowd towards Γ. There the three- and four-phonon rates are interpolated, with the three-phonon ones near Γ calculated on meshes two and four times as fine. For longer waves than were calculated, both are taken to fall as the square of the frequency. What the full solution of the Boltzmann equation adds to the relaxation times' result was taken from a mesh of 9,261 wavevectors, and the tunnelling between branches was added."], "known_error": "This method missed our pass mark against measurements at 300 K. For 11 impurities that give few free carriers, r²SCAN's added thermal resistivity is typically off by a factor of 1.6, either way, where the mark was 1.5. The worst three are off by 2.5 to 3, and the conductivity itself typically by 22%. Of 21 pairs of their samples that differ clearly, 15 are in the right order. A twelfth impurity gave no result. It's much worse for dopants that give free carriers. For five in Si, 3C-SiC and GaN, the measured added resistivity is typically four times r²SCAN's, and can be far more, probably because the carriers' own scattering is left out. So these values aren't those of a crystal with that many free carriers. The change in the force constants is cut off beyond the nearest atoms, in every method alike. Against r²SCAN's own forces for a frozen sound wave, on ten dopants, that put the bonds' part of the scattering off by about 10% in the middle of the acoustic band, and by a typical factor of 1.5 (2.7 at worst) at the lowest frequencies tested, either way. Against published calculations of 12 defects, r²SCAN's added resistivity is within 40% for nine. For three shallow dopants it's about two to four times smaller than theirs, which we haven't explained."}, "results": {"r²SCAN": {"mean_conductivity_at_300_K_without_free_carriers_W_per_m_K": {"pure": 788, "1e17 per cm³": 788, "1e18 per cm³": 788, "1e19 per cm³": 783, "1e20 per cm³": 740, "1e21 per cm³": 540}, "defects_per_cm3_that_lower_it_by": {"a tenth": 1.8e+20, "half": "over 1e21"}, "with_1e20_defects_per_cm3": {"fall_at_300_K_percent": 6.1, "added_thermal_resistivity_at_300_K_m_K_per_kW": 0.082, "conductivity_at_300_K_with_part_of_the_scattering_W_per_m_K": {"the change of mass alone": 785, "the change of the bonds alone": 742}, "other_conductivities_W_per_m_K": {"at 200 K": {"pure": 1530, "with_defects": 1450}, "at 400 K": {"pure": 588, "with_defects": 552}, "at 600 K": {"pure": 414, "with_defects": 393}, "with boundaries that limit free paths to 20 nm, at 300 K": {"pure": 67.5, "with_defects": 66.1}, "with boundaries that limit free paths to 100 nm, at 300 K": {"pure": 216, "with_defects": 206}, "with boundaries that limit free paths to 1000 nm, at 300 K": {"pure": 535, "with_defects": 500}}, "below_which_half_of_the_heat_is_carried_by_relaxation_times_at_300_K": {"frequency_THz": {"pure": 11}, "free_path_nm": {"pure": 270}}, "mean_scattering_rates_of_phonons_at_300_K_per_ns": {"3 THz": {"by_the_defects": 0.0038, "by_their_mass_alone": 0.00021, "by_their_bonds_alone": 0.0036, "in_the_pure_crystal": 5.4}, "4 THz": {"by_the_defects": 0.014, "by_their_mass_alone": 0.00067, "by_their_bonds_alone": 0.013, "in_the_pure_crystal": 9.0}, "6 THz": {"by_the_defects": 0.083, "by_their_mass_alone": 0.0036, "by_their_bonds_alone": 0.079, "in_the_pure_crystal": 19}, "8 THz": {"by_the_defects": 0.29, "by_their_mass_alone": 0.013, "by_their_bonds_alone": 0.27, "in_the_pure_crystal": 27}, "12 THz": {"by_the_defects": 1.7, "by_their_mass_alone": 0.09, "by_their_bonds_alone": 1.6, "in_the_pure_crystal": 39}, "16 THz": {"by_the_defects": 6.4, "by_their_mass_alone": 0.48, "by_their_bonds_alone": 6.5, "in_the_pure_crystal": 69}}}, "lowest_resonance": "none up to 24 THz, below which over 90% of the pure crystal's heat is carried", "the_guest's_neighbours": [{"to": "4 N", "distance_Å": 1.51, "stretching_constant_eV_per_Å2": 8.0}], "B's_neighbours_in_the_pure_crystal": [{"to": "4 N", "distance_Å": 1.56, "stretching_constant_eV_per_Å2": 9.3}], "principal_stiffnesses_against_moving_that_atom_alone_eV_per_Å2": {"C": [39.5, 39.5, 39.5], "B in the pure crystal": [33.1, 33.1, 33.1]}}, "HSE06": {"mean_conductivity_at_300_K_without_free_carriers_W_per_m_K": {"pure": 879, "1e17 per cm³": 879, "1e18 per cm³": 878, "1e19 per cm³": 873, "1e20 per cm³": 825, "1e21 per cm³": 600}, "defects_per_cm3_that_lower_it_by": {"a tenth": 1.8e+20, "half": "over 1e21"}, "with_1e20_defects_per_cm3": {"fall_at_300_K_percent": 6.2, "added_thermal_resistivity_at_300_K_m_K_per_kW": 0.075, "conductivity_at_300_K_with_part_of_the_scattering_W_per_m_K": {"the change of mass alone": 875, "the change of the bonds alone": 826}, "other_conductivities_W_per_m_K": {"at 200 K": {"pure": 1720, "with_defects": 1630}, "at 400 K": {"pure": 651, "with_defects": 610}, "at 600 K": {"pure": 460, "with_defects": 435}, "with boundaries that limit free paths to 20 nm, at 300 K": {"pure": 69.4, "with_defects": 68.0}, "with boundaries that limit free paths to 100 nm, at 300 K": {"pure": 226, "with_defects": 216}, "with boundaries that limit free paths to 1000 nm, at 300 K": {"pure": 579, "with_defects": 541}}, "below_which_half_of_the_heat_is_carried_by_relaxation_times_at_300_K": {"frequency_THz": {"pure": 11}, "free_path_nm": {"pure": 310}}, "mean_scattering_rates_of_phonons_at_300_K_per_ns": {"3 THz": {"by_the_defects": 0.0031, "by_their_mass_alone": 0.0002, "by_their_bonds_alone": 0.0029, "in_the_pure_crystal": 4.7}, "4 THz": {"by_the_defects": 0.011, "by_their_mass_alone": 0.00064, "by_their_bonds_alone": 0.01, "in_the_pure_crystal": 8.4}, "6 THz": {"by_the_defects": 0.068, "by_their_mass_alone": 0.0035, "by_their_bonds_alone": 0.065, "in_the_pure_crystal": 16}, "8 THz": {"by_the_defects": 0.24, "by_their_mass_alone": 0.012, "by_their_bonds_alone": 0.23, "in_the_pure_crystal": 23}, "12 THz": {"by_the_defects": 1.6, "by_their_mass_alone": 0.085, "by_their_bonds_alone": 1.5, "in_the_pure_crystal": 35}, "16 THz": {"by_the_defects": 6.6, "by_their_mass_alone": 0.45, "by_their_bonds_alone": 6.8, "in_the_pure_crystal": 65}}}, "lowest_resonance": "none up to 24 THz, below which over 90% of the pure crystal's heat is carried", "the_guest's_neighbours": [{"to": "4 N", "distance_Å": 1.5, "stretching_constant_eV_per_Å2": 10.0}], "B's_neighbours_in_the_pure_crystal": [{"to": "4 N", "distance_Å": 1.56, "stretching_constant_eV_per_Å2": 10.5}], "principal_stiffnesses_against_moving_that_atom_alone_eV_per_Å2": {"C": [43.0, 43.0, 43.0], "B in the pure crystal": [34.8, 34.8, 34.8]}}, "PBEsol": {"mean_conductivity_at_300_K_without_free_carriers_W_per_m_K": {"pure": 844, "1e17 per cm³": 844, "1e18 per cm³": 843, "1e19 per cm³": 838, "1e20 per cm³": 792, "1e21 per cm³": 577}, "defects_per_cm3_that_lower_it_by": {"a tenth": 1.8e+20, "half": "over 1e21"}, "with_1e20_defects_per_cm3": {"fall_at_300_K_percent": 6.2, "added_thermal_resistivity_at_300_K_m_K_per_kW": 0.078, "conductivity_at_300_K_with_part_of_the_scattering_W_per_m_K": {"the change of mass alone": 841, "the change of the bonds alone": 794}, "other_conductivities_W_per_m_K": {"at 200 K": {"pure": 1640, "with_defects": 1550}, "at 400 K": {"pure": 626, "with_defects": 587}, "at 600 K": {"pure": 436, "with_defects": 413}, "with boundaries that limit free paths to 20 nm, at 300 K": {"pure": 69.5, "with_defects": 68.0}, "with boundaries that limit free paths to 100 nm, at 300 K": {"pure": 225, "with_defects": 214}, "with boundaries that limit free paths to 1000 nm, at 300 K": {"pure": 566, "with_defects": 528}}, "below_which_half_of_the_heat_is_carried_by_relaxation_times_at_300_K": {"frequency_THz": {"pure": 11}, "free_path_nm": {"pure": 290}}, "mean_scattering_rates_of_phonons_at_300_K_per_ns": {"3 THz": {"by_the_defects": 0.0033, "by_their_mass_alone": 0.00022, "by_their_bonds_alone": 0.0031, "in_the_pure_crystal": 5.2}, "4 THz": {"by_the_defects": 0.012, "by_their_mass_alone": 0.0007, "by_their_bonds_alone": 0.011, "in_the_pure_crystal": 9.2}, "6 THz": {"by_the_defects": 0.074, "by_their_mass_alone": 0.0038, "by_their_bonds_alone": 0.07, "in_the_pure_crystal": 17}, "8 THz": {"by_the_defects": 0.26, "by_their_mass_alone": 0.014, "by_their_bonds_alone": 0.25, "in_the_pure_crystal": 23}, "12 THz": {"by_the_defects": 1.7, "by_their_mass_alone": 0.098, "by_their_bonds_alone": 1.6, "in_the_pure_crystal": 37}, "16 THz": {"by_the_defects": 7.0, "by_their_mass_alone": 0.48, "by_their_bonds_alone": 7.1, "in_the_pure_crystal": 69}}}, "lowest_resonance": "none up to 24 THz, below which over 90% of the pure crystal's heat is carried", "the_guest's_neighbours": [{"to": "4 N", "distance_Å": 1.5, "stretching_constant_eV_per_Å2": 8.6}], "B's_neighbours_in_the_pure_crystal": [{"to": "4 N", "distance_Å": 1.56, "stretching_constant_eV_per_Å2": 10.0}], "principal_stiffnesses_against_moving_that_atom_alone_eV_per_Å2": {"C": [39.2, 39.2, 39.2], "B in the pure crystal": [33.0, 33.0, 33.0]}}}, "agreement": "At 300 K, 1e20 of these defects per cm³ lower the mean conductivity by 6.1% in r²SCAN, 6.2% in HSE06 and 6.2% in PBEsol. So the methods agree closely on the added resistivity, whose largest value is 1.10 times the smallest. Beside that of the B that it replaces, the guest's mean stiffness is 20% higher in r²SCAN, 23% higher in HSE06 and 19% higher in PBEsol. In every method the change of the bonds alone scatters more than that of mass. None of them has a resonance in the range that was searched.", "structure": {"host": {"cell_in_Å": {"r²SCAN": {"a": 3.613}, "HSE06": {"a": 3.597}, "PBEsol": {"a": 3.607}}, "sites_in_r²SCAN": [["B", "4a", 0.0, 0.0, 0.0], ["N", "4c", 0.25, 0.25, 0.25]], "starting_structure": "a measured one from the Crystallography Open Database"}, "the_guest's_place_in_r²SCAN_as_fractions_of_the_cell": [0.0, 0.0, 0.0], "nearby_atoms_in_r²SCAN_in_Å_from_the_guest_with_x_along_a_and_y_in_the_plane_of_a_and_b": [["C", 0.0, 0.0, 0.0], ["N", 0.87, 0.87, 0.87], ["N", -0.87, -0.87, 0.87], ["N", -0.87, 0.87, -0.87], ["N", 0.87, -0.87, -0.87], ["B", 1.81, 1.81, -0.02], ["B", -1.81, -1.81, -0.02], ["B", -1.81, -0.02, -1.81], ["B", 0.02, 1.81, -1.81], ["B", 1.81, -0.02, 1.81], ["B", 0.02, -1.81, 1.81], ["B", 1.81, -1.81, 0.02], ["B", -0.02, -1.81, -1.81], ["B", 1.81, 0.02, -1.81], ["B", -1.81, 1.81, 0.02], ["B", -1.81, 0.02, 1.81], ["B", -0.02, 1.81, 1.81]]}, "notes": {"on all the methods": ["These values are for this defect alone, spread at random, with no clusters or precipitates. The higher concentrations may be far more than the crystal can dissolve.", "A charged defect comes with free carriers or with other defects that balance its charge, and their own scattering is left out, as is any heat that carriers conduct. For a shallow dopant, the free carriers can scatter more than the dopant does.", "The charge's pull on the ions is included only within the supercell. In 16 tests in r²SCAN, carrying it on to 11 Å by Coulomb's law typically raised the added resistivity by about 10% (from −4 to +21%), so it's probably a little low here, unless other charges screen that pull. The rates at the lowest frequencies typically rose by half, and at most nearly threefold, while some others fell. In 56 more tests it moved the lowest resonance by over 10% in about a tenth, and at most by a factor of two.", "Spin–orbit coupling is left out.", "In r²SCAN, the added resistivity at 1e20 per cm³ changes by 1.1% without the finest mesh of wavevectors, by relaxation times, and by 2.5% if the second neighbours' own force constants come from the strain alone.", "The pure crystal's own force constants and scattering rates were calculated once beforehand, in 86 core-hours, which the runs below leave out.", "VASP prints its BRMIX warning once in a charged cell's first, rough run, since that starts from neutral atoms' density. That one is harmless."]}, "run_times": ["r²SCAN relaxation in VASP (64 atoms): 166 s on 32 vCPUs (Intel Xeon).", "r²SCAN relaxation in VASP, 2 runs (64 to 216 atoms): 24 to 312 s each on 16 vCPUs (AMD EPYC, Intel Xeon).", "r²SCAN force constants in VASP, 2 runs (64 to 216 atoms): 239 to 2,407 s each on 16 vCPUs (AMD EPYC, Intel Xeon).", "the change in the force constants, and the supercell's stability, 4 runs: 1 to 3 s each on 4 vCPUs (AMD EPYC, Intel Xeon).", "the T-matrix, and the Boltzmann equation in phono3py, 3 runs: 324 to 367 s each on 16 vCPUs (AMD EPYC, Intel Xeon).", "the scattering's phase shifts, for any resonances, 3 runs: 80 to 101 s each on 16 vCPUs (AMD EPYC).", "HSE06 relaxation in VASP (64 atoms): 121 s on 16 vCPUs (AMD EPYC).", "HSE06 force constants in VASP (64 atoms): 603 s on 16 vCPUs (Intel Xeon).", "PBEsol relaxation in VASP (64 atoms): 36 s on 16 vCPUs (AMD EPYC).", "PBEsol force constants in VASP (64 atoms): 114 s on 16 vCPUs (AMD EPYC)."]}